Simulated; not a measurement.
{"formula": "Bi2Ga2Al2O9", "space_group": "Pbam", "property": "surface energy and band edges", "of": {"face": "(0 1 1)", "termination": "O (out of 3 O), with half a plane of Al at 0.88 Å, BiGa at 1.24 Å, O at 1.60 Å, 2 O (out of 3 O) at 1.78 Å and O at 2.02 Å beneath it as cut"}, "method": {"name": "r²SCAN on a slab", "program": "dft"}, "notes": ["The cut isn't flat, but goes round some atoms.", "The slab is bare and stoichiometric. A learned potential (PET-OMat) chose its cut and starting positions, from which r²SCAN relaxed it, with its middle held.", "The values leave out spin–orbit coupling.", "The remaining notes are on the crystal's structure and ground state.", "With spin–orbit coupling a gap in r²SCAN is usually too narrow, so it needn't be nearer the real one than the gap without."], "caution": "Some of these results are doubtful; see the notes after them.", "values": {"surface_energy_J_per_m2": null, "ionisation_energy_eV": null, "electron_affinity_eV": null}, "structure": {"cell": {"a": 7.865, "b": 8.199, "c": 5.763}, "sites": [["Bi", "4g", 0.1694, 0.3346, 0], ["Ga", "4h", 0.1527, 0.6647, 0.5], ["Al", "4e", 0, 0, 0.2578], ["O", "2d", 0, 0.5, 0.5], ["O", "4g", 0.1407, 0.0716, 0], ["O", "4h", 0.1284, 0.0893, 0.5], ["O", "8i", 0.1294, 0.8002, 0.2438]], "relaxed_in": "r²SCAN", "starting_structure": "a calculated one from the Materials Project", "slab": {"atoms": 150, "thickness_A": 23.6, "surface_cell": {"a": 7.87, "b": 10.02, "gamma": 90.0}}}, "ground_state": {"method": "r²SCAN", "program": "dft", "energy_above_hull_meV_per_atom": 0, "magnetic_order": "none"}, "notes_on_the_results": {"notes": ["More than 3.5 Å below the face, neighbouring atoms move 0.6 Å against each other as the slab relaxes, so it may no longer be a piece of this crystal. So its figures are unreliable, and none is given as a value.", "The cut breaks 7.6 Al–O (1.93 to 1.94 Å), 5.1 Bi–O (2.13 to 2.45 Å) and 2.5 Ga–O (1.86 Å) bonds per nm², besides 2.5 Bi–O (2.95 Å) contacts, for the two new faces together.", "The remaining notes are on the crystal's structure and ground state.", "Learned potentials relaxed some other structures of this formula and put them higher, and DFT didn't calculate them, so one may still be lower.", "Without spin–orbit coupling, a wide gap in r²SCAN of an oxide of Bi is typically within about 10% of the measured edge of absorption."], "on_the_method": {"known_error": "None applies, since it gives no value."}}, "run_times": {"this_property": ["The learned potential PET-OMat, first guess at the structure, which DFT may not use (30 atoms): 13 s on 4 vCPUs (AMD EPYC).", "The learned potential PET-OMat, screening and relaxations of candidate slabs, 3 runs (at most 128 atoms): from 3.9 min (1 face) to 16 min (13 faces) on 16 vCPUs (AMD EPYC), summing to 29 min.", "r²SCAN relaxation in a fixed cell, 6 runs (cell with vacuum): from 3.0 min (60 atoms, 6 k-points, 7 steps) to 54 min (150 atoms, 6 k-points, 10 steps) on 16 vCPUs, summing to 96 min.", "r²SCAN single point, 6 runs (cell with vacuum): from 68 s (60 atoms, 12 k-points) to 4.4 min (150 atoms, 6 k-points) on 16 vCPUs, summing to 13 min.", "r²SCAN single point, 5 runs: from 18 s (30 atoms, 36 k-points) to 1.7 min (60 atoms, 6 k-points, cell with vacuum) on 4 vCPUs (Intel Xeon), summing to 4.2 min.", "r²SCAN single point with band energies, 3 runs (cell with vacuum): from 9.1 min (90 atoms, 12 k-points, bands at 22 k-points) to 30 min (150 atoms, 6 k-points, bands at 14 k-points) on 16 vCPUs, summing to 48 min.", "r²SCAN single point with band energies, 2 runs (30 atoms, bands at 1 k-point): 18 s (16 k-points) and 18 s (24 k-points) on 4 vCPUs (Intel Xeon).", "HSE06 single point with band energies (30 atoms, 16 k-points, bands at 1 k-point): 1.9 min on 16 vCPUs (AMD EPYC).", "HSE06 single point, 2 runs (60 atoms, 6 k-points, cell with vacuum): 15 to 16 min each on 16 vCPUs.", "Together these used 59 vCPU-hours.", "These runs were for 3 cuts of its faces together."]}}